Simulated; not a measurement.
{"formula": "RbCu2Br2Cl", "space_group": "Cmcm", "property": "spin–orbit splittings at the band edges", "method": {"name": "r²SCAN with spin–orbit coupling", "program": "dft", "known_error": "In our tests on 11 semiconductors with no atom heavier than tellurium, r²SCAN's split-off energies were typically 5% under the measured ones (in Carrier and Wei, arXiv:cond-mat/0403409), while its gaps are usually too narrow, and its spin splittings have had only one test against measurement (Sakano et al., arXiv:1205.3005)."}, "notes": ["The bands, and so the gap, were made self-consistent with spin–orbit coupling, with no atom moved.", "The crystal has an inversion, which with time reversal keeps every level twofold, so no band's spins are split.", "The remaining notes are on the crystal's structure and ground state.", "r²SCAN binds monovalent Cu in halides too weakly against divalent Cu and the metal, by 0.3 to 0.5 eV for each Cu atom in our tests against measurement. So it makes the real CuCl, CuBr and CuI unstable, and halides with less Cu too stable.", "r²SCAN+rVV10 puts Cu's and Ag's filled d levels too high, so such a compound's gap is typically 1 to 2 eV too narrow, and can close."], "structure": {"cell": {"a": 9.926, "b": 12.252, "c": 5.146}, "sites": [["Rb", "4c", 0, 0.2054, 0.25], ["Cu", "8e", 0.3339, 0, 0], ["Br", "8g", 0.2102, 0.8679, 0.25], ["Cl", "4c", 0, 0.6039, 0.25]], "relaxed_in": "r²SCAN+rVV10", "starting_structure": "a calculated one from the Alexandria database"}, "values": {"r²SCAN_gap_without_the_coupling_eV": 2.18, "r²SCAN_gap_with_the_coupling_eV": 2.17, "valence_top_at": "Γ", "conduction_bottom_at": "Γ", "valence_spin_splitting_meV": 0, "valence_spin_splitting_coefficient_α_eV_Å": 0, "conduction_spin_splitting_meV": 0, "conduction_spin_splitting_coefficient_α_eV_Å": 0}, "ground_state": {"method": "r²SCAN+rVV10", "program": "dft", "energy_above_hull_meV_per_atom": 28, "magnetic_order": "none"}, "notes_on_the_results": {"notes": ["Without the coupling, neither edge is a threefold level that lies clear of the other bands, so no split-off energy is given."]}, "run_times": {"this_property": ["r²SCAN single point, 2 runs (12 atoms): 6 s (32 k-points) and 13 s (120 k-points) on 4 vCPUs (AMD EPYC).", "r²SCAN single point with band energies, 2 runs (12 atoms, 32 k-points): 7 s (bands at 4 k-points) and 12 s (bands at 56 k-points) on 4 vCPUs (AMD EPYC).", "r²SCAN+SOC single point with band energies (12 atoms, 32 k-points, with a search for the band edges over many further k-points): 6 s on 16 vCPUs (AMD EPYC).", "Together these used 4.1 vCPU-minutes."]}}